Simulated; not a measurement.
{"formula": "Ba2Cu2PtO6", "space_group": "R-3m", "property": "effective masses", "method": {"name": "r²SCAN without spin–orbit coupling or phonons, as the bare bands' conductivity masses, averaged over each edge's carriers at 300 K", "program": "The DFT code and BoltzTraP2 26.3.1"}, "notes": ["A carrier's mass is the harmonic mean over directions.", "The distance to the next band is the least at one k-point, among the states within 0.1 eV of the edge.", "The masses are averaged over magnetic domains.", "The moments are held in their order, which a real crystal may have lost at 300 K. Another order, even of nearly the same energy, can halve or double a heavy mass.", "Values are capped at 50 mₑ. A heavier mass is only rough, and the interpolation's noise can make it far too light.", "The remaining notes are on the crystal's structure and ground state.", "r²SCAN binds monovalent Cu in oxides too weakly against divalent Cu and the metal, by about 0.1 eV for each Cu atom in our test against measurement. So it makes Cu₂O unstable against CuO and Cu, though the real one is stable.", "r²SCAN can choose the wrong magnetic order, or give one to a crystal that really has none."], "caution": "Some of these results are doubtful; see the notes after them.", "structure": {"cell": {"a": 5.838, "c": 16.138}, "sites": [["Ba", "6c", 0, 0, 0.2204], ["Cu", "6c", 0, 0, 0.4091], ["Pt", "3a", 0, 0, 0], ["O", "18h", 0.1525, 0.8475, 0.0812]], "relaxed_in": "r²SCAN", "starting_structure": "a calculated one from the Alexandria database"}, "values": {"electron_mass_mₑ": 3.6, "electron_masses_by_direction_mₑ": {"in the ab plane": 2.6, "along c": 15}, "electron_density_of_states_mass_mₑ": 4.7, "effective_density_of_conduction_states_at_300_K_per_cm3": 2.6e+20, "distance_to_the_next_conduction_band_of_its_spin_eV": 0.14, "hole_mass_mₑ": 5.9, "hole_masses_by_direction_mₑ": {"in the ab plane": 4.0, "along c": "over 50"}, "hole_density_of_states_mass_mₑ": 9.3, "effective_density_of_valence_states_at_300_K_per_cm3": 7.1e+20, "distance_to_the_next_valence_band_of_its_spin_eV": 0.08}, "ground_state": {"method": "r²SCAN", "program": "dft", "energy_above_hull_meV_per_atom": 108, "magnetic_order": "antiferromagnetic", "kind_of_order_is_decided_in_this_method": false}, "notes_on_the_results": {"notes": ["Holes: 4.04 mₑ in the ab plane and 89 along c, with a harmonic mean of 5.93. Their density-of-states mass, with all bands and valleys, is 9.31 mₑ. At the edge's own wavevector, the next band of its spin lies 0.11 eV lower. Among the states within 0.1 eV of the edge, that vertical distance falls to about 0.08 eV.", "The gap of these bands, 0.29 eV, is well under HSE06's, 2.11, but HSE06 can overstate the gaps of such compounds, so either may be the nearer.", "The magnetic cell is twice as large as the crystal's primitive cell. That folds the bands, so the next band can be the same one, brought from another wavevector.", "The remaining notes are on the crystal's structure and ground state.", "The magnetic order is undecided, since the states that were compared may fill their orbitals differently.", "In its magnetic order, a distortion strains the crystal by up to 2.7% and shifts atoms by up to 0.06 Å, which is averaged out in the structure that is given.", "Without a U, the gap in r²SCAN of a compound with moments on an open d shell can be several times too narrow."], "on_the_method": {"known_error": "We have no test on magnets or on bands as narrow as its electrons' and holes', whose masses depend strongly on the functional, and whose real carriers often hop as small polarons."}}, "run_times": {"this_property": ["r²SCAN single point with band energies, 6 runs (22 atoms, 392 k-points, spin-polarised): from 38 s (bands at 2 k-points) to 3.2 min (bands at 293 k-points) on 16 vCPUs, summing to 8.7 min.", "BoltzTraP2, band interpolation and Boltzmann transport (22 atoms, 12 bands, 383 irreducible k-points): 9 s on 4 vCPUs (AMD EPYC).", "Together these used 2.3 vCPU-hours."]}}